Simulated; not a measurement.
{"formula": "La2USe5", "space_group": "Pnma", "property": "orbital make-up of the electronic states", "method": {"name": "r²SCAN+rVV10, with Löwdin's projections of the states", "program": "our DFT code", "known_error": "In our tests on 61 crystals, our DFT code and VASP agreed within 0.05 eV on a centre and 1 point on a share nine times in ten, but another choice of orbitals often changes a share by 10 to 60% of itself, and typically moves a centre by 0.1 eV, or by 0.3 for an early metal's d and 0.7 for a metal's p."}, "notes": ["Our DFT code projects the states on free atoms' orbitals, made orthogonal by Löwdin's method, and our own script averages over energy, so counts and shares are approximate.", "A shell's centre is the mean energy of the middle 80% of its filled states, over all its element's atoms, and its marks are the means around their 10% and 90% points. Its count includes its share of the bonds, so a formally empty shell has one too.", "In reality the 5f states of U are much changed by spin–orbit coupling and by correlation, which are left out, so their figures are only a rough guide.", "The shares of the highest filled and the lowest empty state are means over any states that are degenerate with them. Those within 0.3 eV can differ, since a flatter band nearby can outweigh that state.", "The rest of the states lies in shells that aren't named, such as most elements' outer s, or in no orbital, as between the atoms. Most metals' empty p shells aren't projected on, so their neighbours' counts and shares take in part of that weight.", "The d shells of La and U are wide enough to take in part of the neighbours' states, so their weight in the filled states can be too high.", "The f shell of La is empty in the free atom, so its count is mixed in from other states, and its weight in the filled states depends much on the projection.", "These states are calculated without spin–orbit coupling, which would split Se 4p, and could mix or swap the make-up of the band edges.", "The remaining notes are on the crystal's structure and ground state.", "A partly filled 5f shell has several states in r²SCAN, and a calculation can end in one that is up to 0.1 eV per atom above the lowest, with another gap and another ranking of the magnetic orders.", "The ground state's moments on uranium are the spins alone, without the orbital moments that spin–orbit coupling brings. The real moments on uranium, and their order, may be quite different, or they may vanish.", "r²SCAN puts the filled 5f levels of uranium too high and the empty ones too low, so the real gap may be much wider than r²SCAN's.", "The ground state's band edges weren't searched for again with spin–orbit coupling, so its gap with that may be too wide. The ground state's two gaps alone don't show whether spin–orbit coupling has inverted the bands.", "With spin–orbit coupling a gap in r²SCAN+rVV10 is usually too narrow, unless the bands are inverted, so it needn't be nearer the real one than the gap without.", "r²SCAN+rVV10 can choose the wrong magnetic order, or give one to a crystal that really has none."], "caution": "The crystal's structure or ground state is in some doubt; see the notes after the results.", "values": {"filled_shells": {"La 5d": {"electrons_per_atom": 1.8, "centre_eV": null, "lower_mark_eV": null, "upper_mark_eV": -1.7}, "La 4f": {"electrons_per_atom": 0.2, "centre_eV": -2.1, "lower_mark_eV": -3.5, "upper_mark_eV": -1.1}, "U 6d": {"electrons_per_atom": 2.4, "centre_eV": null, "lower_mark_eV": null, "upper_mark_eV": -1.8}, "U 5f": {"electrons_per_atom": 2.9, "centre_eV": -0.89, "lower_mark_eV": -2.5, "upper_mark_eV": -0.2}, "Se 4p": {"electrons_per_atom": 4.5, "centre_eV": -2.76, "lower_mark_eV": -4.3, "upper_mark_eV": -1.3}}, "shares_within_0.3_eV_of_the_valence_band_top_percent": {"U 5f": 72, "Se 4p": 21, "La 5d": 3, "U 6d": 1, "La 4f": 1, "the rest": 1}, "shares_within_0.3_eV_of_the_conduction_band_bottom_percent": {"U 5f": 80, "Se 4p": 8, "La 5d": 5, "U 6d": 4, "La 4f": 1, "the rest": 2}, "shares_of_the_highest_filled_state_percent": {"U 5f": 61, "Se 4p": 33, "U 6d": 2, "La 4f": 2, "La 5d": 2, "the rest": 2}, "shares_of_the_lowest_empty_state_percent": {"U 5f": 70, "La 5d": 16, "U 6d": 5, "Se 4p": 4, "La 4f": 1, "the rest": 4}}, "structure": {"cell": {"a": 12.398, "b": 8.6, "c": 7.901}, "sites": [["La", "8d", 0.176, 0.0009, 0.031], ["U", "4c", 0.0102, 0.25, 0.5733], ["Se", "4c", 0.0011, 0.25, 0.9568], ["Se", "4c", 0.1875, 0.25, 0.3362], ["Se", "4c", 0.2852, 0.25, 0.8095], ["Se", "8d", 0.0909, 0.5424, 0.6672]], "relaxed_in": "r²SCAN+rVV10", "starting_structure": "a calculated one from the Materials Project"}, "ground_state": {"method": "r²SCAN+rVV10", "program": "our DFT code", "energy_above_hull_meV_per_atom": 0, "magnetic_order": "antiferromagnetic", "kind_of_order_is_decided_in_this_method": false}, "notes_on_the_results": {"notes": ["Part of La 5d lies far down, among the s bands, which pull its lower mark down to −11.2 eV, and can pull its centre too, which comes out at −3.77 eV, so neither is given as a value.", "Part of U 6d lies far down, among the s bands, which pull its lower mark down to −12.7 eV, and can pull its centre too, which comes out at −4.44 eV, so neither is given as a value.", "Energies are from the valence-band top, and states are counted down to −12 eV, or −17 for La 5d, U 6d and Se 4p. A shell may have gaps between its marks, so its centre is a mean and needn't be a level. Weight in a distant band can pull a mark far out, and the centre too.", "The remaining notes are on the crystal's structure and ground state.", "The magnetic order is undecided, since the lowest states are too close to rank with confidence.", "The gap depends on the order: in r²SCAN+rVV10 and on the same k-points, another state, with a net moment of 2.0 μB per formula unit, has a gap that is 0.11 eV narrower."]}, "run_times": {"this_property": ["Our DFT code, r²SCAN+rVV10 single point with density of states (32 atoms, 48 k-points, 245-point k-mesh for the density of states, spin-polarised): 9.8 min on 16 vCPUs (AMD EPYC)."]}}